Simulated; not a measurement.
{"formula": "RbCaF3", "space_group": "Pm-3m", "property": "relaxed structure and ground state", "method": {"name": "PBE0", "program": "dft", "in_general": "The crystal is relaxed with density functional theory in a plane-wave PAW code, using PBE0, a hybrid functional with a quarter of exact exchange, with spin. DFT starts from a learned potential's guess (PET-MAD or PET-OMat) where that lies near the starting structure, and from the starting structure too where the guess goes far. A few collinear magnetic orders are tried wherever a moment survives, and the relaxation keeps the starting symmetry unless such an order lowers it. All this is at 0 K, for perfectly ordered crystals, without zero-point energy, spin–orbit coupling, a Hubbard U or long-range dispersion forces. Here r²SCAN relaxes each crystal first and searches its magnetic orders. PBE0 then relaxes it again on a coarser k-mesh, and its energy is corrected to the usual mesh by the change that r²SCAN shows between the two. In HSE06, where we tested it, that leaves an error of about 2 meV per atom in an insulator, and up to 20 in a metal. Where both functionals give a crystal no moments and a gap of over 0.15 eV, and r²SCAN shows that the coarser mesh displaces its structure, that is corrected in the same way."}, "values": {"volume_Å3_per_atom": 17.94, "density_g_per_cm3": 3.38, "formation_energy_eV_per_atom": -3.586, "band_gap_eV": 9.35, "least_direct_gap_eV": 9.49, "magnetic_order": "none"}, "structure": {"cell": {"a": 4.476}, "sites": [["Rb", "1a", 0, 0, 0], ["Ca", "1b", 0.5, 0.5, 0.5], ["F", "3c", 0, 0.5, 0.5]], "relaxed_in": "PBE0", "starting_structure": "a measured one from the Crystallography Open Database", "before_relaxation": {"space_group": "Pm-3m", "cell": {"a": 4.445}, "sites": [["Rb", "1a", 0, 0, 0], ["Ca", "1b", 0.5, 0.5, 0.5], ["F", "3c", 0, 0.5, 0.5]]}}, "measured": ["Measured at an unlisted temperature: a = 4.445 Å (Journal of Physics C 14, 1713, 1981; COD 1530112). The relaxed volume is 2.1% larger."], "notes_on_the_results": {"notes": ["Relaxed RbCaF₃: space group Pm-3m, 5 atoms in the primitive cell, 17.94 Å³ per atom, 3.38 g/cm³", "Neighbours: Rb has 12 F at 3.17 Å [RbF₁₂ cuboctahedron]. Ca has 6 F at 2.24 Å [CaF₆ octahedron]. F has 2 Ca at 2.24 Å (180° apart) and 4 Rb at 3.17 Å. The shortest Rb–Ca distance is 3.88 Å.", "Formation energy: −3.586 eV per atom, from bcc Rb (space group Im-3m), fcc Ca (space group Fm-3m) and F₂ molecules.", "Magnetism: no moments.", "r²SCAN had relaxed the crystal to 17.62 Å³ per atom.", "Band gap (PBE0): 9.35 eV, indirect, from R to Γ. The least direct gap is 9.49 eV, at Γ. On this structure r²SCAN's gap is 7.34 eV, and its least direct gap is 7.47 eV."]}, "run_times": {"this_calculation": ["r²SCAN single point, 4 runs (5 atoms): from 4 s to 5 s (both of those: 500 k-points) on 4 vCPUs, summing to 18 s.", "r²SCAN relaxation (5 atoms, 5×5×5 k-mesh, 4 steps): 5 s on 4 vCPUs (AMD EPYC).", "PBE0 relaxation (5 atoms, 32 k-points, 4 steps): 7 s on 16 vCPUs (AMD EPYC).", "r²SCAN single point with band energies, 3 runs (5 atoms, 5×5×5 k-mesh): from 4 s (bands at 16 k-points) to 6 s (bands at 52 k-points) on 4 vCPUs (Intel Xeon), summing to 16 s.", "PBE0 single point (5 atoms, 54 k-points): 12 s on 16 vCPUs (Intel Xeon).", "Together these used 7.7 vCPU-minutes."]}}